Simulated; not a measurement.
{"formula": "Ca4Ag3Ga", "space_group": "Pmm2", "property": "plasma frequency and Fermi velocity", "method": {"name": "r²SCAN", "program": "The DFT code and BoltzTraP2 26.3.1", "known_error": "In our tests on 28 metals, its plasma frequencies missed the measured ones by 13% in the median and were mostly too high, most of all in the magnets Fe and FeSn, at 1.7 and 2.6 times the measured."}, "notes": ["BoltzTraP2 interpolated the bands from 1140 irreducible k-points. The sums over the Fermi surface are at 300 K, without spin–orbit coupling. The plasma frequency is Drude's, unscreened. All electrons are taken to have one mean free path λ, which isn't calculated. Correlations that make electrons heavier are left out."], "structure": {"cell": {"a": 4.028, "b": 4.667, "c": 11.295}, "sites": [["Ca", "1a", 0, 0, 0], ["Ca", "1b", 0, 0.5, 0.2828], ["Ca", "1c", 0.5, 0, 0.4975], ["Ca", "1d", 0.5, 0.5, 0.7869], ["Ag", "1a", 0, 0, 0.7137], ["Ag", "1b", 0, 0.5, 0.5687], ["Ag", "1c", 0.5, 0, 0.2062], ["Ga", "1d", 0.5, 0.5, 0.0714]], "relaxed_in": "r²SCAN", "starting_structure": "a calculated one from the Alexandria database"}, "values": {"plasma_frequency_eV": 3.53, "rms_fermi_velocity_1e5_m_per_s": 4.38, "resistivity_times_mean_free_path_1e-16_ohm_m2": 19.4, "lowest_plasma_frequency_eV": 3.0, "highest_plasma_frequency_eV": 3.94, "resistivity_times_mean_free_path_along_best_axis_1e-16_ohm_m2": 16.6, "resistivity_times_mean_free_path_along_worst_axis_1e-16_ohm_m2": 27.3}, "ground_state": {"method": "r²SCAN", "program": "dft", "energy_above_hull_meV_per_atom": 23, "magnetic_order": "none"}, "notes_on_the_results": {"notes": ["The plasma frequency is 3.94 eV along b, 3.57 along a and 3.00 along c, with a root mean square of 3.53. On their own k-mesh, these sums have 0.66 states per eV and atom at the Fermi level.", "The resistivity times λ is 16.6 × 10⁻¹⁶ Ω m² along b, 17.3 along a and 27.3 along c, with a harmonic mean of 19.4."]}, "run_times": {"this_property": ["r²SCAN single point with band energies (8 atoms, 210 k-points, bands at 72 k-points): 42 s on 4 vCPUs (AMD EPYC).", "r²SCAN single point with band energies, 6 runs (8 atoms, 210 k-points): from 12 s (bands at 177 k-points) to 41 s (bands at 1,140 k-points) on 16 vCPUs (AMD EPYC), summing to 2.3 min.", "BoltzTraP2, band interpolation and Boltzmann transport, 4 runs (8 atoms): from 4 s (7 bands, 72 irreducible k-points) to 10 s (8 bands, 1,140 irreducible k-points) on 4 vCPUs (Intel Xeon), summing to 24 s.", "Together these used 41 vCPU-minutes."]}}